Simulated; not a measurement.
{"formula": "PtZnSn", "space_group": "Pnma", "property": "electric field gradients and quadrupole couplings", "method": {"name": "r²SCAN", "program": "dft", "known_error": "These runs use's own PAW data, which differ from the ground state's."}, "notes": ["The gradients are for atoms at rest. Vzz is the tensor's principal value of largest size. A coupling is the size of eQVzz/h, for the isotope's tabulated quadrupole moment Q (Stone, IAEA, INDC(NDS)-0833, 2021).", "Spin–orbit coupling is left out, which can move the gradients at and beside Pt and Sn. In our tests it moved some heavy elements' by next to nothing, and Bi's in Bi₂Se₃ by over half.", "We haven't compared a gradient at Pt with measurement, so the known error doesn't cover it."], "caution": "Some of these results are doubtful; see the notes after them.", "structure": {"cell": {"a": 8.795, "b": 4.407, "c": 6.095}, "sites": [["Pt", "4c", 0.1192, 0.25, 0.2516], ["Zn", "4c", 0.3854, 0.25, 0.9936], ["Sn", "4c", 0.3644, 0.25, 0.5007]], "relaxed_in": "r²SCAN", "starting_structure": "a calculated one from the Alexandria database"}, "values": {"sites": {"Pt": {"Vzz_1e21_V_per_m2": 8.65, "asymmetry": 0.37, "Vzz_axis": "towards a neighbouring Zn"}, "Zn": {"Vzz_1e21_V_per_m2": 2.57, "asymmetry": 0.03, "isotope": "67Zn", "quadrupole_coupling_size_MHz": 7.59, "highest_NQR_line_MHz": 2.28}, "Sn": {"Vzz_1e21_V_per_m2": -4.53, "asymmetry": 0.31}}}, "ground_state": {"method": "r²SCAN", "program": "dft", "energy_above_hull_meV_per_atom": 27, "magnetic_order": "none"}, "notes_on_the_results": {"notes": ["At Pt, a coarser mesh of k-points changes the gradient by 9%.", "By Löwdin's projections in the DFT code, Pt's d orbitals hold 9.20 electrons, and dxy + dx²−y² − (dxz + dyz)/2 − dz² is −0.10, with z along the axis of Vzz. These counts move charge from anions to cations, so they compare only between sites with like neighbours, and to about 0.03 electron. A positive imbalance makes Vzz more positive, but uneven p orbitals, which aren't counted, often outweigh it.", "The gradient at Pt is what is left of large parts that cancel.", "At Zn and Sn, a coarser mesh of k-points may change the gradient by up to a quarter, or by 0.04 × 10²¹ V/m² where it is small.", "The remaining notes are on the crystal's structure and ground state.", "Another structure of this formula, one from OQMD in space group F-43m, lies 19 meV per atom below the crystal."]}, "run_times": {"this_property": ["r²SCAN single point with electric field gradients (12 atoms, 800 k-points): 2.8 min on 4 vCPUs (Intel Xeon).", "r²SCAN single point with electric field gradients on a coarser k-mesh as a check (12 atoms, 360 k-points): 48 s on 4 vCPUs (Intel Xeon).", "r²SCAN single point (12 atoms, 360 k-points): 35 s on 4 vCPUs (AMD EPYC).", "Together these used 17 vCPU-minutes."]}}